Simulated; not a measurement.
{"formula": "CdZnSi2P4", "space_group": "I-4", "property": "point defect", "of": {"defect": "Li on Zn's site"}, "method": {"name": "HSE06 supercell at one k-point, with the atoms held where r²SCAN left them after a search in PBEsol, and corrected for its size", "program": "VASP 6.6.1, with our DFT code for the band gap and the permittivities, and pydefect 0.10.1 for the correction", "known_error": "Only two deep acceptors' levels were checked, which were 0.06 and 0.13 eV deeper than measured."}, "notes": ["Charges from +1 to −1 were calculated, in a supercell of 48 atoms whose images lie 10.2 Å apart. There, at one mean-value k-point, away from Γ, VASP relaxed eight defect structures with PBEsol, and then, with r²SCAN, the best at each charge that the defect held. A relaxation stops, often at its first step in the second functional, once it is predicted to gain under 4 meV more in the first or 8 meV in the second, and that gain is counted. One that runs out of steps may have up to 50 meV left. The size correction (after Kumagai and Oba) uses a static permittivity of 11.6 to 11.8 by axis.", "Only the nearest neighbours are listed, so longer bonds may be left out.", "The remaining notes are on the crystal's structure and ground state.", "The gap in r²SCAN is typically 20 to 30% too narrow, by our tests."], "caution": "Some of these results are doubtful; see the notes after them.", "values": {"host_band_gap_eV": 2.13, "stable_charges": [0, -1], "transition_levels": [{"charges": "0/-1", "above_valence_band_eV": null, "below_conduction_band_eV": null}]}, "structure": {"cell": {"a": 5.527, "c": 10.512}, "sites": [["Cd", "2a", 0, 0, 0], ["Zn", "2c", 0, 0.5, 0.25], ["Si", "2b", 0, 0, 0.5], ["Si", "2d", 0, 0.5, 0.75], ["P", "8g", 0.2183, 0.2385, 0.6304]], "relaxed_in": "r²SCAN", "starting_structure": "a calculated one from the Open Quantum Materials Database"}, "ground_state": {"method": "r²SCAN", "program": "our DFT code", "energy_above_hull_meV_per_atom": 14, "magnetic_order": "none"}, "notes_on_the_results": {"notes": ["VASP then ran HSE06 on three of the defect's structures and on the perfect cell, with the atoms held. Those are the states that were stable in r²SCAN or might become so, and the hybrid hasn't tested any other charge. The valence-band top is the perfect cell's highest level, moved by r²SCAN's step from its k-point to the true top, and the gap of 2.1 eV is HSE06's by our DFT code.", "A carrier is widely spread in the hybrid. In so small a cell its exchange with itself and the size correction then make its level too deep, so that isn't settled. In our tests such acceptors came out 0.15 to 0.35 eV deeper than measured.", "As the Fermi level rises through the gap, the defect's charge goes from 0 to −1. (0/−1) isn't settled, and came out 0.16 eV above the valence-band top and 1.98 eV below the conduction-band bottom. No positive state was found to be stable in the gap.", "Counting from the valence-band top, the study from r²SCAN's energies, in the same gap, has (0/−1) shallow, about 0.041 eV from the valence-band top by a hydrogen-like model.", "At a charge of −1, it has 4 P at 2.42 Å, where Zn had 4 P at 2.40 Å. At a charge of 0, with one unpaired electron and 50% of the atoms' spin on five P, it has 4 P at 2.41 to 2.47 Å, where Zn had 4 P at 2.40 Å.", "At a charge of 0 a carrier has a wide orbital, which in so small a cell gains up to 0.14 eV too much by exchange with itself, so it may be bound that much less."]}, "run_times": {"this_property": ["Our DFT code, r²SCAN single point (8 atoms, 4×4×4 k-mesh): 6 s on 4 vCPUs (AMD EPYC).", "Our DFT code, HSE06 single point with band energies (8 atoms, 4×4×4 k-mesh, bands at 1 k-point): 25 s on 16 vCPUs (AMD EPYC).", "Our DFT code, r²SCAN single point with band energies (8 atoms, 128 k-points, bands at 4 k-points): 14 s on 4 vCPUs (Intel Xeon).", "Our DFT code, r²SCAN DFPT Γ-point phonons, permittivity and Born charges with their ground state (8 atoms, 5×5×5 k-mesh, further k-points of its own for the field's response): 24 s on 16 vCPUs (AMD EPYC).", "pydefect, finite-size charge corrections, 9 runs: 2 to 3 s each on 4 vCPUs, summing to 24 s.", "Its runs, timed or not, include those on the perfect crystal, and the semilocal search for the defect's structures."]}}